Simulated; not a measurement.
{"formula": "ZrSn2O6", "space_group": "P-31m", "property": "dielectric response", "method": {"name": "r²SCAN perturbation theory, at 0 K", "program": "dft", "known_error": "In our tests against measurements, in r²SCAN, electronic permittivities under 5, in transition metals' compounds, were typically 10% off (4 crystals), and static ones under 20 were 4% off (85, mostly measured at room temperature)."}, "notes": ["The indices and the reflectance, at normal incidence, hold well below the gap and above the vibrations, and the polarisability is by Clausius and Mossotti's relation. A single permittivity is a mean over directions, and the single index and the reflectance follow from the mean electronic permittivity. The principal indices are listed lowest first, and the birefringence is their spread.", "Tensors have x along a and y in the plane of a and b, and a Born tensor is that of the atom at its site's listed position, with a row for each direction of the field.", "The listed frequencies are harmonic, at Γ and transverse, with each degenerate set given once. Stability away from Γ wasn't calculated.", "The values leave out spin–orbit coupling.", "The remaining notes are on the crystal's structure and ground state.", "The gap in r²SCAN is typically 20 to 30% too narrow, by our tests."], "values": {"static_permittivity": 17.9, "electronic_permittivity": 4.33, "ionic_permittivity": 13.6, "refractive_index": 2.08, "principal_refractive_indices": [2.042, 2.099, 2.099], "birefringence": 0.057, "reflectance_below_the_gap": 0.123, "electronic_polarisability_Å3_per_formula_unit": 13.8, "static_permittivity_tensor": [[17.5, 0, 0], [0, 17.5, 0], [0, 0, 18.8]], "electronic_permittivity_tensor": [[4.4, 0, 0], [0, 4.4, 0], [0, 0, 4.17]], "born_charges_e": [{"site": "Zr", "mean": 5.85, "tensor": [[5.7, 0, 0], [0, 5.7, 0], [0, 0, 6.16]]}, {"site": "Sn", "mean": 4.29, "tensor": [[4.51, 0, 0], [0, 4.51, 0], [0, 0, 3.84]]}, {"site": "O", "mean": -2.4, "tensor": [[-2.79, 0, -1.08], [0, -2.11, 0], [-1.24, 0, -2.31]]}], "infrared_active_frequencies_cm-1": [202, 220, 290, 315, 432, 463, 490], "permittivity_that_each_adds": [2.94, 2.65, 3.62, 0.0, 1.95, 2.4, 0.05], "other_optical_frequencies_cm-1": [106, 254, 320, 416, 466, 497, 581, 600, 715], "highest_polar_longitudinal_frequency_cm-1": 712}, "structure": {"cell": {"a": 5.266, "c": 4.579}, "sites": [["Zr", "1a", 0, 0, 0], ["Sn", "2d", "1/3", "2/3", 0.5], ["O", "6k", 0.3358, 0, 0.2594]], "relaxed_in": "r²SCAN", "starting_structure": "a calculated one from the Alexandria database"}, "ground_state": {"method": "r²SCAN", "program": "dft", "energy_above_hull_meV_per_atom": 99, "magnetic_order": "none"}, "notes_on_the_results": {"notes": ["Of the 13.6 that the ions add to the mean permittivity, 3.62 comes from the vibration at 290 cm⁻¹ (kinetic energy 82% O and 18% Sn), 2.94 from that at 202 cm⁻¹ (58% Zr and 41% O) and 2.65 from that at 220 cm⁻¹ (78% Zr and 16% Sn). The polar vibrations' mean frequency, weighted by what each adds and taken over inverse squares, is 266 cm⁻¹.", "The lowest optical vibration's kinetic energy is 94% Sn, and the highest one's 100% O.", "The structure's symmetry forbids piezoelectricity."]}, "run_times": {"this_property": ["r²SCAN DFPT Γ-point phonons, permittivity and Born charges with their ground state (9 atoms, 96 k-points, further k-points of its own for the field's response): 20 s on 16 vCPUs (AMD EPYC)."]}}